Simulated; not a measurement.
{"formula": "Gd2OSeF2", "space_group": "P6_3/m", "property": "orbital make-up of the electronic states", "method": {"name": "r²SCAN, with Löwdin's projections of the states", "program": "our DFT code", "known_error": "In our tests on 61 crystals, our DFT code and VASP agreed within 0.05 eV on a centre and 1 point on a share nine times in ten, but another choice of orbitals often changes a share by 10 to 60% of itself, and typically moves a centre by 0.1 eV, or by 0.3 for an early metal's d and 0.7 for a metal's p."}, "notes": ["Our DFT code projects the states on free atoms' orbitals, made orthogonal by Löwdin's method, and our own script averages over energy, so counts and shares are approximate.", "A shell's centre is the mean energy of the middle 80% of its filled states, over all its element's atoms, and its marks are the means around their 10% and 90% points. Its count includes its share of the bonds, so a formally empty shell has one too.", "What a shell has below the lowest energy that is counted, as in the 2s bands of N, O and F, is left out, so its count can be short.", "r²SCAN puts Gd's filled 4f states about 3 eV too high, and its empty ones too low.", "Energies are from the valence-band top, and states are counted down to −12 eV. A shell may have gaps between its marks, so its centre is a mean and needn't be a level. Weight in a distant band can pull a mark far out, and the centre too.", "The shares of the highest filled and the lowest empty state are means over any states that are degenerate with them. Those within 0.3 eV can differ, since a flatter band nearby can outweigh that state.", "The rest of the states lies in shells that aren't named, such as most elements' outer s, or in no orbital, as between the atoms. Most metals' empty p shells aren't projected on, so their neighbours' counts and shares take in part of that weight.", "The d shell of Gd is wide enough to take in part of the neighbours' states, so its weight in the filled states can be too high.", "These states are calculated without spin–orbit coupling, which would split Gd 4f and Se 4p.", "The remaining notes are on the crystal's structure and ground state.", "The gap in r²SCAN is typically 20 to 30% too narrow, by our tests.", "r²SCAN can choose the wrong magnetic order, or give one to a crystal that really has none."], "caution": "The crystal's structure or ground state is in some doubt; see the notes after the results.", "structure": {"cell": {"a": 13.519, "c": 3.786}, "sites": [["Gd", "6h", 0.0555, 0.2898, 0.25], ["Gd", "6h", 0.118, 0.6028, 0.25], ["O", "6h", 0.4275, 0.0147, 0.25], ["Se", "6h", 0.487, 0.2814, 0.25], ["F", "6h", 0.0667, 0.7514, 0.25], ["F", "6h", 0.2089, 0.1071, 0.25]], "relaxed_in": "r²SCAN", "starting_structure": "a calculated one from the Materials Project"}, "values": {"filled_shells": {"Gd 5d": {"electrons_per_atom": 1.3, "centre_eV": -3.72, "lower_mark_eV": -8.4, "upper_mark_eV": -0.8}, "Gd 4f": {"electrons_per_atom": 7.1, "centre_eV": -3.89, "lower_mark_eV": -4.5, "upper_mark_eV": -3.3}, "O 2p": {"electrons_per_atom": 4.8, "centre_eV": -2.82, "lower_mark_eV": -4.0, "upper_mark_eV": -1.2}, "Se 4p": {"electrons_per_atom": 4.7, "centre_eV": -1.2, "lower_mark_eV": -3.0, "upper_mark_eV": -0.3}, "F 2p": {"electrons_per_atom": 5.5, "centre_eV": -5.48, "lower_mark_eV": -6.6, "upper_mark_eV": -4.2}}, "shares_within_0.3_eV_of_the_valence_band_top_percent": {"Se 4p": 69, "O 2p": 15, "Gd 5d": 9, "Gd 4f": 3, "F 2p": 2, "the rest": 3}, "shares_within_0.3_eV_of_the_conduction_band_bottom_percent": {"Gd 4f": 97, "Gd 5d": 1, "the rest": 1}, "shares_of_the_highest_filled_state_percent": {"Se 4p": 78, "O 2p": 10, "Gd 5d": 7, "Gd 4f": 2, "F 2p": 1, "the rest": 2}, "shares_of_the_lowest_empty_state_percent": {"Gd 4f": 90, "Gd 5d": 7, "the rest": 2}}, "ground_state": {"method": "r²SCAN", "program": "our DFT code", "energy_above_hull_meV_per_atom": 0, "magnetic_order": "antiferromagnetic", "kind_of_order_is_decided_in_this_method": false}, "notes_on_the_results": {"notes": ["The remaining notes are on the crystal's structure and ground state.", "The magnetic order is undecided, since the lowest states are too close to rank with confidence."]}, "run_times": {"this_property": ["Our DFT code, r²SCAN single point with density of states (36 atoms, 63 k-points, 375-point k-mesh for the density of states, spin-polarised): 21 min on 16 vCPUs (AMD EPYC)."]}}